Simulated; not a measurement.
{"material": "amorphous Hf₆₆Al₃₄ oxide", "family": "amorphous high-κ oxides", "design": {"base": "Hf", "second": "Al", "second_percent": 34, "third": null, "third_percent": 0, "fourth": null, "fourth_percent": 0, "nitrogen": 0}, "nominal_atomic_percent": {"Al": 12.01, "Hf": 23.32, "O": 64.66}, "method": "One cell of this glass, which learned potentials quenched from the melt and DFT then relaxed. One cell's values scatter about the glass's. Springs kept the hot anions from pairing. So fast a quench leaves more disorder than a real glass has, and the composition may really crystallise or unmix. VASP then calculated the cells in r²SCAN+rVV10 at one k-point, without spin. A cell counts as relaxed if no force is over 0.15 eV/Å. A learned potential proposes how the ions follow a strain or a field, and directions in which it slides are pinned. That can leave one cell's modulus a fifth too high. The moduli are Voigt's averages, an upper bound. Neighbours are counted within 1.32 times the cation's usual distance to its three nearest anions, and their means are over the cations. The mean bond length averages each kind of bond's median. The formation energy is from the elements' crystals and molecules, whose runs had their own cutoff and k-meshes, with no correction. The electrons' responses are plain r²SCAN's. The spectrum is of independent electrons on a finer mesh, with the empty bands raised by HSE06's shift. Tauc's line is fitted where α is 30,000 to 200,000 per cm, and no gap is given where it ends well below the cells' lowest transitions. The index is at 633 nm, from ε∞ in a finite field, with that spectrum's dispersion.", "check_against_measurements": {"summary": "Against measurements on dense films and bulk glasses of oxides and oxynitrides, this method's mean error, and its root-mean-square error in a change, were: density 1% low and 5% (45 cases); Young's modulus 18% low and 21% (29 cases); index 1% high and 3% (34 cases); dielectric constant κ 3% low and 37% (76 cases); Tauc gap 13% low and 23% (31 cases, and 1 with no value). Over amorphous materials of all sorts, they were 1% high and 2% for 50 bond lengths, and 1% high and 13% for 53 coordination numbers. No formation energy or thermal conductivity was compared.", "properties": {"density": {"bar": "met", "least_change_taken_as_resolved": "12%"}, "Young's modulus": {"bar": "missed, with an error in a change of 21% (23% among films), against a bar of 11% and 64% for predicting no change", "least_change_taken_as_resolved": "26%"}, "refractive index": {"bar": "missed, with an error in a change of 4.1% among films, against a bar of 3.5% and 19% for predicting no change", "least_change_taken_as_resolved": "7%"}, "dielectric constant κ": {"bar": "missed, with an error in a change of 37% (45% among films), against a bar of 15% and 90% for predicting no change", "least_change_taken_as_resolved": "57%"}, "Tauc gap": {"bar": "missed, with an error in a change of 23%, against a bar of 9% and 39% for predicting no change", "least_change_taken_as_resolved": "26%"}, "mean bond length": {"bar": "missed, with an error in a change of 2.7% among films, against a bar of 2% and 22% for predicting no change", "least_change_taken_as_resolved": "4%"}, "mean coordination number": {"bar": "missed, with an error in a change of 13% (15% among films), against a bar of 10% and 69% for predicting no change", "least_change_taken_as_resolved": "17%"}}}, "atoms_in_the_cell": {"Al": 12, "Hf": 23, "O": 64}, "density_g_per_cm3": 7.642, "youngs_modulus_gpa": 137.675, "mean_coordination": 5.743, "mean_bond_length_angstrom": 2.02, "formation_energy_ev_per_atom": -3.554, "static_dielectric_constant": 15.6, "refractive_index": 1.969, "tauc_gap_ev": 5.652, "bulk_modulus_gpa": 115.334, "shear_modulus_gpa": 52.909, "electronic_dielectric_constant": 3.78, "hse06_gap_between_levels_at_gamma_ev": 5.512, "failures": [], "structure_from_the_learned_potential": {"cubic_cell_side_angstrom": 10.686, "positions_angstrom": {"Al": [[3.249, 8.732, 8.614], [7.532, 8.42, 5.733], [3.616, 3.195, 0.305], [7.333, 7.578, 2.74], [1.655, 4.056, 6.863], [1.219, 2.537, 1.92], [1.874, 6.589, 9.122], [9.072, 4.4, 2.223], [1.566, 6.54, 6.23], [0.303, 4.585, 0.338], [10.064, 3.356, 7.984], [1.318, 4.756, 3.682]], "Hf": [[10.387, 8.772, 7.494], [2.376, 7.783, 2.416], [8.024, 3.187, 9.792], [10.262, 7.586, 0.597], [5.381, 0.182, 6.646], [7.787, 8.775, 9.126], [2.442, 10.486, 0.509], [4.575, 6.435, 5.501], [10.133, 0.652, 9.971], [5.454, 0.398, 9.976], [2.663, 9.649, 5.478], [2.255, 1.091, 7.674], [4.626, 5.563, 2.506], [3.77, 2.768, 4.818], [10.21, 8.46, 4.068], [5.046, 5.981, 9.819], [5.17, 10.528, 2.961], [8.112, 10.292, 1.544], [5.103, 3.276, 7.967], [8.591, 0.469, 4.788], [6.571, 2.655, 2.294], [7.257, 5.841, 7.508], [8.937, 4.114, 5.253]], "O": [[1.446, 0.291, 9.386], [1.172, 10.182, 6.795], [8.396, 4.148, 7.666], [9.652, 5.675, 1.111], [1.999, 5.116, 5.292], [4.569, 10.067, 4.849], [9.553, 9.604, 5.727], [7.594, 5.489, 5.613], [6.897, 9.685, 10.644], [2.344, 5.726, 2.615], [1.006, 0.95, 1.272], [8.273, 7.777, 4.249], [8.502, 8.069, 1.555], [1.619, 8.604, 0.71], [1.625, 8.998, 3.936], [3.712, 9.76, 7.287], [7.425, 0.963, 3.198], [6.498, 6.095, 2.596], [1.493, 8.21, 8.475], [9.53, 10.175, 3.202], [4.29, 6.6, 0.826], [8.295, 7.826, 7.216], [3.734, 1.436, 0.224], [10.041, 4.038, 9.654], [4.203, 1.327, 8.274], [9.757, 9.719, 0.379], [8.592, 1.344, 0.416], [4.008, 4.134, 9.529], [4.866, 3.751, 1.498], [2.98, 7.562, 6.082], [3.284, 3.352, 6.78], [5.495, 2.167, 6.176], [1.629, 5.6, 7.734], [7.051, 10.172, 5.651], [3.92, 9.667, 9.932], [7.709, 3.754, 1.009], [9.315, 10.108, 8.51], [5.27, 5.248, 7.164], [6.331, 10.134, 8.248], [4.905, 1.855, 3.466], [8.978, 2.143, 5.595], [6.344, 2.12, 9.248], [6.036, 0.89, 1.25], [10.419, 3.381, 1.676], [6.494, 7.191, 9.083], [5.984, 7.627, 6.009], [7.936, 3.659, 3.454], [4.124, 7.249, 3.655], [1.081, 6.127, 10.544], [6.549, 9.169, 2.689], [9.25, 1.925, 8.656], [3.55, 9.761, 2.13], [2.79, 1.068, 5.616], [0.171, 7.46, 5.866], [10.611, 4.132, 6.442], [4.586, 4.611, 4.397], [0.349, 7.415, 2.583], [1.946, 3.572, 0.649], [1.116, 2.679, 7.95], [10.218, 4.836, 3.787], [3.608, 7.022, 8.912], [2.008, 3.059, 3.476], [9.571, 7.667, 9.343], [6.552, 4.631, 9.223]]}}, "structure_relaxed_by_dft": {"cubic_cell_side_angstrom": 10.582, "positions_angstrom": {"Al": [[3.244, 8.627, 8.551], [7.561, 8.526, 5.713], [3.625, 3.183, 0.354], [7.254, 7.54, 2.716], [1.374, 3.903, 6.763], [1.238, 2.437, 1.91], [1.922, 6.434, 8.954], [8.897, 4.515, 2.237], [1.633, 6.305, 6.01], [0.343, 4.454, 0.353], [9.529, 2.84, 7.254], [1.085, 4.617, 3.483]], "Hf": [[10.346, 8.574, 7.32], [2.447, 7.641, 2.263], [7.992, 3.233, 9.742], [10.216, 7.499, 0.49], [5.333, 0.197, 6.556], [7.851, 8.879, 9.077], [2.368, 10.399, 0.437], [4.899, 6.426, 5.57], [10.022, 0.843, 9.744], [5.426, 0.439, 9.901], [2.715, 9.342, 5.356], [2.24, 1.012, 7.453], [4.577, 5.511, 2.607], [3.643, 2.775, 4.799], [10.062, 8.218, 3.828], [5.069, 6.028, 9.913], [5.061, 10.413, 2.908], [8.088, 10.257, 1.541], [4.967, 3.249, 7.911], [8.686, 0.542, 4.731], [6.483, 2.642, 2.37], [7.237, 5.948, 7.725], [8.608, 4.424, 5.21]], "O": [[1.448, 0.325, 9.223], [1.196, 9.99, 6.565], [8.146, 4.102, 7.623], [9.496, 5.555, 0.897], [1.806, 4.759, 5.149], [4.592, 9.879, 4.773], [9.403, 9.392, 5.569], [7.097, 5.615, 5.698], [6.81, 9.586, 0.024], [2.39, 5.588, 2.693], [0.843, 0.941, 1.158], [8.095, 7.643, 4.268], [8.673, 8.015, 1.798], [1.575, 8.513, 0.597], [1.614, 8.793, 3.818], [3.676, 9.646, 7.219], [7.564, 1.07, 3.171], [6.496, 6.044, 2.345], [1.512, 8.078, 8.367], [9.568, 10.1, 3.143], [4.088, 6.66, 0.973], [8.26, 7.784, 7.166], [3.695, 1.425, 0.298], [10.093, 3.278, 9.915], [4.168, 1.285, 8.218], [9.514, 9.591, 0.116], [8.48, 1.314, 0.373], [4.039, 4.19, 9.547], [4.827, 3.739, 1.555], [3.066, 7.309, 6.009], [3.057, 3.171, 6.85], [5.434, 2.223, 6.171], [1.657, 5.449, 7.579], [7.072, 10.287, 5.546], [3.905, 9.594, 9.849], [7.723, 3.625, 1.132], [9.397, 10.033, 8.265], [5.234, 5.3, 7.393], [6.376, 10.194, 8.185], [4.857, 1.812, 3.515], [8.945, 2.305, 5.609], [6.174, 2.295, 9.301], [6.003, 0.909, 1.308], [10.561, 3.654, 2.118], [6.421, 7.333, 9.09], [5.923, 7.947, 6.142], [7.763, 3.753, 3.535], [4.268, 7.203, 3.706], [1.091, 5.966, 10.364], [6.538, 9.144, 2.644], [8.786, 1.796, 8.432], [3.459, 9.651, 2.075], [2.923, 0.947, 5.499], [0.262, 7.306, 5.676], [10.245, 4.31, 6.417], [4.631, 4.574, 4.469], [0.465, 7.188, 2.407], [1.942, 3.487, 0.657], [0.707, 2.327, 7.398], [9.872, 5.205, 3.811], [3.621, 6.949, 8.897], [2.029, 2.869, 3.442], [9.473, 7.463, 9.167], [6.75, 4.899, 9.518]]}}, "run_times": ["melt and quench on the learned potential PET-MAD-S 1.6 (with VASP's single points, to correct its pressure), 4 runs (99 to 102 atoms): 4,451 to 7,224 s each on 4 vCPUs (AMD EPYC).", "r²SCAN+rVV10 relaxation in VASP, 6 runs (99 to 102 atoms): 255 to 1,175 s each on 16 vCPUs (AMD EPYC, Intel Xeon).", "r²SCAN response to a field in VASP, 4 runs (99 to 102 atoms): 770 to 1,406 s each on 16 vCPUs (AMD EPYC, Intel Xeon).", "r²SCAN+rVV10 force constants in VASP, 4 runs (99 to 102 atoms): 452 to 2,033 s each on 16 vCPUs (AMD EPYC, Intel Xeon).", "r²SCAN+rVV10 elastic constants in VASP, 6 runs (99 to 102 atoms): 794 to 1,374 s each on 16 vCPUs (AMD EPYC, Intel Xeon).", "HSE06 levels in VASP, 4 runs (99 to 102 atoms): 138 to 208 s each on 16 vCPUs (AMD EPYC, Intel Xeon).", "r²SCAN optical spectrum in VASP, 4 runs (99 to 102 atoms): 294 to 769 s each on 16 vCPUs (AMD EPYC).", "melt and quench on the learned potential PET-MAD-S 1.6, 2 runs (99 atoms): 3,518 to 3,731 s each on 4 vCPUs (Intel Xeon)."]}